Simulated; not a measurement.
{"subject": "A step of wet etching: the Si–N bond of Si(NH₂)₃–N(CH₃)SiH₃, attacked in water by water, with 3 further water molecules", "context": "The cluster is a free molecule that stands for one site of SiCN, with no lattice to hold it. The etchant is met in rinses and every aqueous bath. Clusters and etchants are crossed systematically, so this needn't be a workable etch, and one step's rate isn't a film's etch rate.", "cluster_smiles": "C[N:2]([SiH3])[Si:1](N)(N)N", "etchant_smiles": "[OH2:3]", "numbered_atoms": "1 is the centre, 2 leaves it, and 3 or an atom like it attacks. Protons on N, O, S and halogens are free to move, so the names are of the starting forms.", "total_charge": 0, "method": {"search": "A learned potential (OrbMol-v2), with a correction for the solvent that we fitted to DFT, searched at random for the complexes, intermediates and saddles, with protons passing directly or by way of the other molecules. It kept only paths on which the named etchant breaks the named bond, though a water may bind the centre too, and which leave the cluster's other bonds whole. So an attack by another of the molecules, on another bond or on a capping group may be faster. Most of that search ran on a quicker network that we taught to copy the potential, which then refined the lowest. All structures are closed shells, so no path by way of radicals, or of the solid's own electrons and holes, was searched.", "structures_and_vibrations": "B3LYP-D4 in PySCF, in a C-PCM continuum of water with SMD's radii (but at least 2 Å for metals), then converged the lowest candidates, followed each saddle downhill to both its ends by relaxations in short steps, and gave the vibrations, by differences of its forces. Its basis is def2-SVP on H to F, and def2-TZVP on heavier atoms without the main groups' f functions, with diffuse functions on N, chalcogens and halogens. Every structure, vibration and energy here is from DFT or beyond. ", "energies": "Final energies are single points by PySCF, in the def2-TZVPD basis with density fitting, in SMD's continuum of water at 25 °C, with SMD18's radii for Br and I and at least 2 Å for each metal. Elements past Kr have def2's scalar-relativistic core potentials, and there is no other relativity, no spin–orbit coupling and no counterpoise correction. The second continuum is C-PCM, with 1.2 times the van der Waals radii (1.32 Å for H, and at least 2.4 Å for metals) and no surface tensions. The values in a vacuum are on the same structures. There most ions with two or more negative charges don't bind their last electrons, which only the basis holds in. CCSD(T) is a composite estimate of its basis limit in a vacuum, with ωB97M-V's solvation energy added: Hartree–Fock in quadruple zeta, MP2's correlation extrapolated from triple and quadruple zeta (both by PySCF), and Psi4's DLPNO-CCSD(T) less its local MP2 in triple zeta, with its normal cut-offs, but for a tight one on pairs and looser ones on triples. The bases are jun-cc-pV(n+d)Z for H, B to F and Al to Cl, cc-pwCVnZ for the d block, and aug-cc-pwCVnZ less its highest diffuse shell for the heavier p block, with core potentials from Cu on. The d block's outer cores and the heavier p block's d shells are correlated, and other cores are frozen. On 14 small reactions of ours, the local approximation was 0.014 eV (0.6% of their mean size) from canonical CCSD(T) on average, and at most 0.04 eV (3%), and bound every complex a little too weakly.", "charges_and_bond_orders": "Charges, Wiberg's bond orders (both in intrinsic atomic orbitals) and frontier levels are ωB97M-V's in SMD. Atoms are numbered by their lines in that point's own structure, and angles are in degrees.", "free_energies": "A free energy adds to each method's energy the zero-point and thermal terms of a rigid rotor and harmonic oscillator, with Grimme's free-rotor entropy for soft modes, at 1 mol/L. Each state is the lowest arrangement that was found for it, with no symmetry number or entropy of conformers, so values are for one bond. Changes of conformer and of hydrogen bonds, the moves of protons away from an intermediate's centre or within the reactants' and products' complexes, and a metal's uptake of water are all taken to be fast.", "barriers_and_rates": "The barrier is the largest rise in free energy along the path, from the separate reactants, their complex, or any intermediate that is reached before that rise's top. B3LYP-D4, with estimated thermal terms, judges which minima off the path are so reached. But where such a minimum seemed deep enough to raise the barrier, and its way in lay within about 30 kJ/mol of that top, ωB97M-V at 25 °C settles it for all methods. Every method's barrier is along the path that is lowest by ωB97M-V, which needn't be its own lowest. Rates are Eyring's, with no tunnelling or recrossing. The continuum is that of pure water at 25 °C at every temperature, which is a rough stand-in for a hot or concentrated bath, and its own entropy is counted in the energy. Bringing molecules together costs a gas's entropy here, so a barrier from the separate reactants probably grows too fast with temperature, by roughly 15 kJ/mol in 100 K, and these rates give no reliable activation energy."}, "known_errors": "These calculations missed their check against measurements, in every method. On 31 measured rates of molecules in water, ωB97M-V's barriers are 13 kJ/mol (17%) off on average, which is over a hundredfold in rate. It orders 49 of 53 clearly different pairs of molecules' rates rightly, but its differences are about as far off as the measured ones are large. Against 19 etch rates of Si, Ge and their compounds, each taken as one site's barrier, it's 27 kJ/mol (30%) off, and orders only 16 of 21 clear pairs rightly, so it doesn't predict selectivities. Its 22 activation energies are 30 kJ/mol (51%) too low on average. No molecule tested an oxidation, fluoride's attack on Si, or any bond of Si or Ge but Si–O, and nothing tested HfO₂, ZrO₂, a low-k film or any III–V compound but AlN. For Si–N bonds, ωB97M-V's barriers are 38 kJ/mol (40%) too low on average against six etch rates of silicon nitride, and they wrongly make it faster than silica in dilute HF. In our own tests, three new searches in place of the one, with an earlier and less thorough way of following them up, moved 102 barriers by 4 kJ/mol (6%) on average, 13 of them by over 10, and by at most 26. Converging and vibrating the structures again in a triple-zeta basis on every atom moved 21 smaller cases' barriers by 1.2 kJ/mol (1.4%) on average, and by at most 4. The forces leave out the grid's response. Adding it, on a finer grid, moved 34 structures' free energies by 0.3 kJ/mol on average (0.4% of a typical barrier), and by at most 3.", "separate_reactants": {"about": "The zero of every level is the cluster alone at 1 mol/L, and the etchant together with its waters at 13.8 mol/L, which is pure water's 55.3 shared among such clusters, each in the continuum.", "cluster": {"centre": "Si4", "centre's_charge": 1.73, "centre's_neighbours": [{"atoms": "Si4–N2", "group": "N(C)(Si), which leaves", "length_ang": 1.738, "bond_order": 0.72, "charge": -1.03, "hydrogen_bonds_accepted": 0}, {"atoms": "Si4–N5", "group": "NH₂", "length_ang": 1.719, "bond_order": 0.81, "charge": -1.05, "hydrogen_bonds_accepted": 0, "angle_from_the_leaving_atom": 106}, {"atoms": "Si4–N6", "group": "NH₂", "length_ang": 1.72, "bond_order": 0.81, "charge": -1.06, "hydrogen_bonds_accepted": 0, "angle_from_the_leaving_atom": 119}, {"atoms": "Si4–N7", "group": "NH₂", "length_ang": 1.724, "bond_order": 0.79, "charge": -1.05, "hydrogen_bonds_accepted": 0, "angle_from_the_leaving_atom": 103}], "highest_filled_eV": -8.872, "lowest_empty_eV": 0.859}, "etchant_with_its_waters": {"molecules": "4 H₂O", "highest_filled_eV": -11.552}}, "mechanism": "associative: the centre takes a new group, and the bond breaks afterwards", "lowest_path_found": [{"point": "the reactants' complex", "molecules": "Si₂CH₁₂N₄ + 4 H₂O", "free_energy_at_25_C_kJ_per_mol": {"ωB97M-V": 8.9, "PBE0-D3(BJ)": -1.2, "r²SCAN-D4": 0.6, "LC-ωPBE-D3(BJ)": 4.8, "ωB97M-V in C-PCM": 19.0}, "energy_without_thermal_terms_by_ωB97M-V_kJ_per_mol": -40.9, "centre": "Si4", "centre's_charge": 1.75, "centre's_neighbours": [{"atoms": "Si4–N2", "group": "N(C)(Si), which leaves", "length_ang": 1.728, "bond_order": 0.76, "charge": -1.02, "hydrogen_bonds_accepted": 0}, {"atoms": "Si4–N5", "group": "NH₂", "length_ang": 1.727, "bond_order": 0.79, "charge": -1.01, "hydrogen_bonds_accepted": 1, "angle_from_the_leaving_atom": 113}, {"atoms": "Si4–N6", "group": "NH₂", "length_ang": 1.735, "bond_order": 0.77, "charge": -1.01, "hydrogen_bonds_accepted": 1, "angle_from_the_leaving_atom": 115}, {"atoms": "Si4–N7", "group": "NH₂", "length_ang": 1.732, "bond_order": 0.77, "charge": -1.01, "hydrogen_bonds_accepted": 1, "angle_from_the_leaving_atom": 106}]}, {"point": "saddle 1", "what": "Between the two ends of its descents, Si4–O11 forms.", "unstable_mode_per_cm": "112i", "that_mode_mostly_changes": ["Si4–O11"], "free_energy_at_25_C_kJ_per_mol": {"ωB97M-V": 83.4, "PBE0-D3(BJ)": 77.2, "r²SCAN-D4": 71.0, "LC-ωPBE-D3(BJ)": 80.6, "ωB97M-V in C-PCM": 90.4}, "energy_without_thermal_terms_by_ωB97M-V_kJ_per_mol": 27.3, "centre": "Si4", "centre's_charge": 1.73, "centre's_neighbours": [{"atoms": "Si4–N2", "group": "N(C)(Si), which leaves", "length_ang": 1.737, "bond_order": 0.75, "charge": -1.02, "hydrogen_bonds_accepted": 0}, {"atoms": "Si4–N5", "group": "NH₂", "length_ang": 1.716, "bond_order": 0.82, "charge": -1.01, "hydrogen_bonds_accepted": 1, "angle_from_the_leaving_atom": 105}, {"atoms": "Si4–N6", "group": "NH₂", "length_ang": 1.702, "bond_order": 0.86, "charge": -1.02, "hydrogen_bonds_accepted": 0, "angle_from_the_leaving_atom": 104}, {"atoms": "Si4–N7", "group": "NH₃", "length_ang": 1.857, "bond_order": 0.54, "charge": -0.77, "hydrogen_bonds_accepted": 0, "angle_from_the_leaving_atom": 102}, {"atoms": "Si4–O11", "group": "OH", "length_ang": 2.622, "bond_order": 0.14, "charge": -0.93, "hydrogen_bonds_accepted": 2, "angle_from_the_leaving_atom": 174}]}, {"point": "intermediate 1", "what": "an adduct", "molecules": "Si₂CH₁₄N₄O + 3 H₂O", "free_energy_at_25_C_kJ_per_mol": {"ωB97M-V": 1.8, "PBE0-D3(BJ)": -2.3, "r²SCAN-D4": -7.8, "LC-ωPBE-D3(BJ)": -1.5, "ωB97M-V in C-PCM": 12.5}, "energy_without_thermal_terms_by_ωB97M-V_kJ_per_mol": -69.5, "centre": "Si4", "centre's_charge": 1.71, "centre's_neighbours": [{"atoms": "Si4–N2", "group": "N(C)(Si), which leaves", "length_ang": 1.752, "bond_order": 0.72, "charge": -1.02, "hydrogen_bonds_accepted": 0}, {"atoms": "Si4–N5", "group": "NH₂", "length_ang": 1.76, "bond_order": 0.74, "charge": -0.99, "hydrogen_bonds_accepted": 1, "angle_from_the_leaving_atom": 117}, {"atoms": "Si4–N6", "group": "NH₂", "length_ang": 1.756, "bond_order": 0.75, "charge": -0.99, "hydrogen_bonds_accepted": 1, "angle_from_the_leaving_atom": 120}, {"atoms": "Si4–N7", "group": "NH₃", "length_ang": 2.103, "bond_order": 0.36, "charge": -0.76, "hydrogen_bonds_accepted": 0, "angle_from_the_leaving_atom": 90}, {"atoms": "Si4–O10", "group": "OH", "length_ang": 1.757, "bond_order": 0.57, "charge": -0.89, "hydrogen_bonds_accepted": 1, "angle_from_the_leaving_atom": 96}]}, {"point": "saddle 2", "what": "Between the two ends of its descents, H21 moves from O11 to N6.", "unstable_mode_per_cm": "1009i", "that_mode_mostly_changes": ["O11–H21", "N6–H21"], "free_energy_at_25_C_kJ_per_mol": {"ωB97M-V": 23.1, "PBE0-D3(BJ)": 11.5, "r²SCAN-D4": 1.7, "LC-ωPBE-D3(BJ)": 14.8, "ωB97M-V in C-PCM": 35.5}, "energy_without_thermal_terms_by_ωB97M-V_kJ_per_mol": -33.3, "centre": "Si4", "centre's_charge": 1.73, "centre's_neighbours": [{"atoms": "Si4–N2", "group": "N(C)(Si), which leaves", "length_ang": 1.757, "bond_order": 0.69, "charge": -1.02, "hydrogen_bonds_accepted": 0}, {"atoms": "Si4–N5", "group": "NH₃", "length_ang": 2.059, "bond_order": 0.38, "charge": -0.76, "hydrogen_bonds_accepted": 0, "angle_from_the_leaving_atom": 90}, {"atoms": "Si4–N6", "group": "NH₃", "length_ang": 1.882, "bond_order": 0.55, "charge": -0.87, "hydrogen_bonds_accepted": 0, "angle_from_the_leaving_atom": 98}, {"atoms": "Si4–N7", "group": "NH₂", "length_ang": 1.746, "bond_order": 0.77, "charge": -1.0, "hydrogen_bonds_accepted": 1, "angle_from_the_leaving_atom": 120}, {"atoms": "Si4–O9", "group": "OH", "length_ang": 1.668, "bond_order": 0.74, "charge": -0.93, "hydrogen_bonds_accepted": 0, "angle_from_the_leaving_atom": 115}], "other_changing_bonds": [{"atoms": "N6–H21", "length_ang": 1.264, "bond_order": 0.47}, {"atoms": "O11–H21", "length_ang": 1.255, "bond_order": 0.4}]}, {"point": "intermediate 2", "what": "an adduct", "molecules": "Si₂CH₁₅N₄O⁺ + OH⁻ + 2 H₂O", "free_energy_at_25_C_kJ_per_mol": {"ωB97M-V": 1.3, "PBE0-D3(BJ)": -5.4, "r²SCAN-D4": -13.7, "LC-ωPBE-D3(BJ)": -5.0, "ωB97M-V in C-PCM": 11.4}, "energy_without_thermal_terms_by_ωB97M-V_kJ_per_mol": -62.5, "centre": "Si4", "centre's_charge": 1.73, "centre's_neighbours": [{"atoms": "Si4–N2", "group": "N(C)(Si), which leaves", "length_ang": 1.755, "bond_order": 0.68, "charge": -1.03, "hydrogen_bonds_accepted": 0}, {"atoms": "Si4–N5", "group": "NH₂", "length_ang": 1.717, "bond_order": 0.84, "charge": -1.03, "hydrogen_bonds_accepted": 0, "angle_from_the_leaving_atom": 120}, {"atoms": "Si4–N6", "group": "NH₃", "length_ang": 1.981, "bond_order": 0.44, "charge": -0.76, "hydrogen_bonds_accepted": 0, "angle_from_the_leaving_atom": 93}, {"atoms": "Si4–N7", "group": "NH₃", "length_ang": 2.008, "bond_order": 0.41, "charge": -0.75, "hydrogen_bonds_accepted": 0, "angle_from_the_leaving_atom": 92}, {"atoms": "Si4–O10", "group": "OH", "length_ang": 1.648, "bond_order": 0.77, "charge": -0.96, "hydrogen_bonds_accepted": 0, "angle_from_the_leaving_atom": 114}]}, {"point": "saddle 3", "what": "Between the two ends of its descents, Si4–O11 forms.", "unstable_mode_per_cm": "169i", "that_mode_mostly_changes": ["Si4–O11"], "free_energy_at_25_C_kJ_per_mol": {"ωB97M-V": 57.3, "PBE0-D3(BJ)": 56.9, "r²SCAN-D4": 46.6, "LC-ωPBE-D3(BJ)": 54.5, "ωB97M-V in C-PCM": 63.3}, "energy_without_thermal_terms_by_ωB97M-V_kJ_per_mol": -5.0, "centre": "Si4", "centre's_charge": 1.71, "centre's_neighbours": [{"atoms": "Si4–N2", "group": "N(C)(Si), which leaves", "length_ang": 1.772, "bond_order": 0.67, "charge": -1.02, "hydrogen_bonds_accepted": 0}, {"atoms": "Si4–N5", "group": "NH₃", "length_ang": 1.979, "bond_order": 0.44, "charge": -0.75, "hydrogen_bonds_accepted": 0, "angle_from_the_leaving_atom": 95}, {"atoms": "Si4–N6", "group": "NH₃", "length_ang": 1.978, "bond_order": 0.44, "charge": -0.75, "hydrogen_bonds_accepted": 0, "angle_from_the_leaving_atom": 95}, {"atoms": "Si4–N7", "group": "NH₂", "length_ang": 1.752, "bond_order": 0.79, "charge": -1.02, "hydrogen_bonds_accepted": 0, "angle_from_the_leaving_atom": 106}, {"atoms": "Si4–O9", "group": "OH", "length_ang": 1.706, "bond_order": 0.64, "charge": -0.92, "hydrogen_bonds_accepted": 0, "angle_from_the_leaving_atom": 96}, {"atoms": "Si4–O11", "group": "OH", "length_ang": 2.483, "bond_order": 0.18, "charge": -0.92, "hydrogen_bonds_accepted": 2, "angle_from_the_leaving_atom": 171}]}, {"point": "intermediate 3", "what": "an adduct", "molecules": "Si₂CH₁₆N₄O₂ + 2 H₂O", "free_energy_at_25_C_kJ_per_mol": {"ωB97M-V": 3.6, "PBE0-D3(BJ)": 3.9, "r²SCAN-D4": -5.9, "LC-ωPBE-D3(BJ)": -0.7, "ωB97M-V in C-PCM": 14.2}, "energy_without_thermal_terms_by_ωB97M-V_kJ_per_mol": -73.9, "centre": "Si4", "centre's_charge": 1.7, "centre's_neighbours": [{"atoms": "Si4–N2", "group": "N(C)(Si), which leaves", "length_ang": 1.819, "bond_order": 0.62, "charge": -1.0, "hydrogen_bonds_accepted": 0}, {"atoms": "Si4–N5", "group": "NH₂", "length_ang": 1.826, "bond_order": 0.64, "charge": -0.97, "hydrogen_bonds_accepted": 1, "angle_from_the_leaving_atom": 96}, {"atoms": "Si4–N6", "group": "NH₃", "length_ang": 2.028, "bond_order": 0.4, "charge": -0.75, "hydrogen_bonds_accepted": 0, "angle_from_the_leaving_atom": 91}, {"atoms": "Si4–N7", "group": "NH₃", "length_ang": 1.997, "bond_order": 0.41, "charge": -0.74, "hydrogen_bonds_accepted": 0, "angle_from_the_leaving_atom": 90}, {"atoms": "Si4–O8", "group": "OH", "length_ang": 1.779, "bond_order": 0.55, "charge": -0.91, "hydrogen_bonds_accepted": 0, "angle_from_the_leaving_atom": 86}, {"atoms": "Si4–O10", "group": "OH", "length_ang": 1.787, "bond_order": 0.55, "charge": -0.91, "hydrogen_bonds_accepted": 1, "angle_from_the_leaving_atom": 177}]}, {"point": "saddle 4", "what": "Between the two ends of its descents, H29 moves from O8 to N2.", "unstable_mode_per_cm": "1059i", "that_mode_mostly_changes": ["O8–H29", "N2–H29"], "free_energy_at_25_C_kJ_per_mol": {"ωB97M-V": 27.1, "PBE0-D3(BJ)": 23.3, "r²SCAN-D4": 9.0, "LC-ωPBE-D3(BJ)": 19.8, "ωB97M-V in C-PCM": 42.0}, "energy_without_thermal_terms_by_ωB97M-V_kJ_per_mol": -41.0, "note": "By ωB97M-V, with the thermal terms, it lies under a neighbouring minimum, and so is no barrier from that side.", "centre": "Si4", "centre's_charge": 1.7, "centre's_neighbours": [{"atoms": "Si4–N2", "group": "NH(C)(Si), which leaves", "length_ang": 1.922, "bond_order": 0.51, "charge": -0.88, "hydrogen_bonds_accepted": 0}, {"atoms": "Si4–N5", "group": "NH₃", "length_ang": 2.057, "bond_order": 0.39, "charge": -0.76, "hydrogen_bonds_accepted": 0, "angle_from_the_leaving_atom": 174}, {"atoms": "Si4–N6", "group": "NH₃", "length_ang": 1.99, "bond_order": 0.44, "charge": -0.76, "hydrogen_bonds_accepted": 0, "angle_from_the_leaving_atom": 91}, {"atoms": "Si4–N7", "group": "NH₂", "length_ang": 1.824, "bond_order": 0.66, "charge": -0.99, "hydrogen_bonds_accepted": 1, "angle_from_the_leaving_atom": 94}, {"atoms": "Si4–O9", "group": "OH", "length_ang": 1.744, "bond_order": 0.6, "charge": -0.95, "hydrogen_bonds_accepted": 0, "angle_from_the_leaving_atom": 96}, {"atoms": "Si4–O11", "group": "OH", "length_ang": 1.759, "bond_order": 0.56, "charge": -0.92, "hydrogen_bonds_accepted": 0, "angle_from_the_leaving_atom": 90}], "other_changing_bonds": [{"atoms": "N2–H29", "length_ang": 1.264, "bond_order": 0.45}, {"atoms": "O8–H29", "length_ang": 1.261, "bond_order": 0.4}]}, {"point": "intermediate 4", "what": "an adduct", "molecules": "Si₂CH₁₇N₄O₂⁺ + OH⁻ + H₂O", "free_energy_at_25_C_kJ_per_mol": {"ωB97M-V": 28.4, "PBE0-D3(BJ)": 28.7, "r²SCAN-D4": 16.6, "LC-ωPBE-D3(BJ)": 22.2, "ωB97M-V in C-PCM": 47.4}, "energy_without_thermal_terms_by_ωB97M-V_kJ_per_mol": -52.4, "centre": "Si4", "centre's_charge": 1.71, "centre's_neighbours": [{"atoms": "Si4–N2", "group": "NH(C)(Si), which leaves", "length_ang": 1.994, "bond_order": 0.43, "charge": -0.79, "hydrogen_bonds_accepted": 0}, {"atoms": "Si4–N5", "group": "NH₃", "length_ang": 2.021, "bond_order": 0.41, "charge": -0.75, "hydrogen_bonds_accepted": 0, "angle_from_the_leaving_atom": 175}, {"atoms": "Si4–N6", "group": "NH₃", "length_ang": 1.966, "bond_order": 0.46, "charge": -0.77, "hydrogen_bonds_accepted": 0, "angle_from_the_leaving_atom": 88}, {"atoms": "Si4–N7", "group": "NH₂", "length_ang": 1.815, "bond_order": 0.67, "charge": -1.0, "hydrogen_bonds_accepted": 1, "angle_from_the_leaving_atom": 92}, {"atoms": "Si4–O9", "group": "OH", "length_ang": 1.732, "bond_order": 0.61, "charge": -0.94, "hydrogen_bonds_accepted": 0, "angle_from_the_leaving_atom": 93}, {"atoms": "Si4–O11", "group": "OH", "length_ang": 1.753, "bond_order": 0.57, "charge": -0.92, "hydrogen_bonds_accepted": 0, "angle_from_the_leaving_atom": 89}]}, {"point": "saddle 5", "what": "Between the two ends of its descents, Si4–N2 breaks.", "unstable_mode_per_cm": "95i", "that_mode_mostly_changes": ["N2–Si4"], "free_energy_at_25_C_kJ_per_mol": {"ωB97M-V": 34.1, "PBE0-D3(BJ)": 34.6, "r²SCAN-D4": 22.0, "LC-ωPBE-D3(BJ)": 32.5, "ωB97M-V in C-PCM": 43.8}, "energy_without_thermal_terms_by_ωB97M-V_kJ_per_mol": -34.9, "centre": "Si4", "centre's_charge": 1.75, "centre's_neighbours": [{"atoms": "Si4–N2", "group": "NH(C)(Si), which leaves", "length_ang": 2.582, "bond_order": 0.15, "charge": -0.82, "hydrogen_bonds_accepted": 0}, {"atoms": "Si4–N5", "group": "NH₃", "length_ang": 1.987, "bond_order": 0.45, "charge": -0.77, "hydrogen_bonds_accepted": 0, "angle_from_the_leaving_atom": 86}, {"atoms": "Si4–N6", "group": "NH₃", "length_ang": 1.916, "bond_order": 0.47, "charge": -0.77, "hydrogen_bonds_accepted": 0, "angle_from_the_leaving_atom": 175}, {"atoms": "Si4–N7", "group": "NH₂", "length_ang": 1.758, "bond_order": 0.76, "charge": -1.04, "hydrogen_bonds_accepted": 0, "angle_from_the_leaving_atom": 84}, {"atoms": "Si4–O8", "group": "OH", "length_ang": 1.693, "bond_order": 0.68, "charge": -0.94, "hydrogen_bonds_accepted": 0, "angle_from_the_leaving_atom": 81}, {"atoms": "Si4–O9", "group": "OH", "length_ang": 1.723, "bond_order": 0.63, "charge": -0.94, "hydrogen_bonds_accepted": 0, "angle_from_the_leaving_atom": 87}], "other_imaginary_modes_counted_as_real_per_cm": ["56i"]}, {"point": "the products' complex", "molecules": "SiH₉N₃O₂ + SiCH₇N + 2 H₂O", "free_energy_at_25_C_kJ_per_mol": {"ωB97M-V": -47.6, "PBE0-D3(BJ)": -50.4, "r²SCAN-D4": -64.2, "LC-ωPBE-D3(BJ)": -50.2, "ωB97M-V in C-PCM": -32.8}, "energy_without_thermal_terms_by_ωB97M-V_kJ_per_mol": -105.0, "centre": "Si4", "centre's_charge": 1.76, "centre's_neighbours": [{"atoms": "Si4–N2", "group": "NH(C)(Si), which leaves", "length_ang": 3.81, "bond_order": 0, "charge": -0.85, "hydrogen_bonds_accepted": 1}, {"atoms": "Si4–N5", "group": "NH₃", "length_ang": 2.043, "bond_order": 0.38, "charge": -0.76, "hydrogen_bonds_accepted": 0}, {"atoms": "Si4–N6", "group": "NH₂", "length_ang": 1.727, "bond_order": 0.8, "charge": -1.05, "hydrogen_bonds_accepted": 0}, {"atoms": "Si4–N7", "group": "NH₃", "length_ang": 2.009, "bond_order": 0.39, "charge": -0.76, "hydrogen_bonds_accepted": 0}, {"atoms": "Si4–O8", "group": "O", "length_ang": 1.608, "bond_order": 0.89, "charge": -1.11, "hydrogen_bonds_accepted": 2}, {"atoms": "Si4–O9", "group": "OH", "length_ang": 1.674, "bond_order": 0.69, "charge": -0.96, "hydrogen_bonds_accepted": 0}]}], "barrier": {"at_25_C_kJ_per_mol": {"ωB97M-V": 83.4, "PBE0-D3(BJ)": 81.0, "r²SCAN-D4": 78.6, "LC-ωPBE-D3(BJ)": 82.6, "ωB97M-V in C-PCM": 90.4}, "range_over_the_methods_kJ_per_mol": 11.8, "that_range_as_percent_of_ωB97M-V's_barrier": 14, "by_ωB97M-V_it_runs": "from the separate reactants to saddle 1", "its_parts_by_ωB97M-V_kJ_per_mol": {"energy_in_a_vacuum": 45.6, "the_continuum": -18.4, "zero_point_energy": 9.7, "thermal_enthalpy": -3.0, "minus_T_times_entropy": 49.5}, "the_same_rise_by_the_structures'_B3LYP-D4_kJ_per_mol": 80.6}, "rates": [{"celsius": 25, "barrier_by_ωB97M-V_kJ_per_mol": 83.4, "log10_of_the_rate_per_second_in_pure_water": {"ωB97M-V": -1.8, "PBE0-D3(BJ)": -1.4, "r²SCAN-D4": -1.0, "LC-ωPBE-D3(BJ)": -1.7, "ωB97M-V in C-PCM": -3.0}}, {"celsius": 80, "barrier_by_ωB97M-V_kJ_per_mol": 93.3, "log10_of_the_rate_per_second_in_pure_water": {"ωB97M-V": -0.9, "PBE0-D3(BJ)": 0.0, "r²SCAN-D4": 0.9, "LC-ωPBE-D3(BJ)": -0.5, "ωB97M-V in C-PCM": -2.0}}, {"celsius": 160, "barrier_by_ωB97M-V_kJ_per_mol": 107.8, "log10_of_the_rate_per_second_in_pure_water": {"ωB97M-V": 0.0, "PBE0-D3(BJ)": 0.7, "r²SCAN-D4": 1.5, "LC-ωPBE-D3(BJ)": 0.3, "ωB97M-V in C-PCM": -0.9}}], "another_path": {"mechanism": "associative: the centre takes a new group, and the bond breaks afterwards", "points": ["the reactants' complex", "saddle 1", "intermediate 1", {"point": "saddle 6", "what": "Between the two ends of its descents, H30 moves from O10 to N2.", "unstable_mode_per_cm": "844i", "that_mode_mostly_changes": ["O10–H30", "N2–H30"], "free_energy_at_25_C_kJ_per_mol": {"ωB97M-V": 26.3, "PBE0-D3(BJ)": 19.4, "r²SCAN-D4": 6.7, "LC-ωPBE-D3(BJ)": 19.7, "ωB97M-V in C-PCM": 39.5}, "energy_without_thermal_terms_by_ωB97M-V_kJ_per_mol": -31.4, "centre": "Si4", "centre's_charge": 1.71, "centre's_neighbours": [{"atoms": "Si4–N2", "group": "NH(C)(Si), which leaves", "length_ang": 1.924, "bond_order": 0.5, "charge": -0.87, "hydrogen_bonds_accepted": 0}, {"atoms": "Si4–N5", "group": "NH₂", "length_ang": 1.716, "bond_order": 0.84, "charge": -1.03, "hydrogen_bonds_accepted": 0, "angle_from_the_leaving_atom": 94}, {"atoms": "Si4–N6", "group": "NH₂", "length_ang": 1.75, "bond_order": 0.75, "charge": -1.0, "hydrogen_bonds_accepted": 1, "angle_from_the_leaving_atom": 94}, {"atoms": "Si4–N7", "group": "NH₃", "length_ang": 2.048, "bond_order": 0.38, "charge": -0.76, "hydrogen_bonds_accepted": 0, "angle_from_the_leaving_atom": 179}, {"atoms": "Si4–O8", "group": "OH", "length_ang": 1.675, "bond_order": 0.68, "charge": -0.94, "hydrogen_bonds_accepted": 0, "angle_from_the_leaving_atom": 92}], "other_changing_bonds": [{"atoms": "N2–H30", "length_ang": 1.22, "bond_order": 0.5}, {"atoms": "O10–H30", "length_ang": 1.315, "bond_order": 0.35}]}, {"point": "intermediate 5", "what": "an adduct", "molecules": "Si₂CH₁₅N₄O⁺ + OH⁻ + 2 H₂O", "free_energy_at_25_C_kJ_per_mol": {"ωB97M-V": 20.6, "PBE0-D3(BJ)": 16.3, "r²SCAN-D4": 5.8, "LC-ωPBE-D3(BJ)": 14.5, "ωB97M-V in C-PCM": 34.8}, "energy_without_thermal_terms_by_ωB97M-V_kJ_per_mol": -43.8, "centre": "Si4", "centre's_charge": 1.72, "centre's_neighbours": [{"atoms": "Si4–N2", "group": "NH(C)(Si), which leaves", "length_ang": 2.02, "bond_order": 0.41, "charge": -0.79, "hydrogen_bonds_accepted": 0}, {"atoms": "Si4–N5", "group": "NH₂", "length_ang": 1.714, "bond_order": 0.84, "charge": -1.03, "hydrogen_bonds_accepted": 0, "angle_from_the_leaving_atom": 92}, {"atoms": "Si4–N6", "group": "NH₂", "length_ang": 1.747, "bond_order": 0.76, "charge": -1.01, "hydrogen_bonds_accepted": 1, "angle_from_the_leaving_atom": 91}, {"atoms": "Si4–N7", "group": "NH₃", "length_ang": 1.999, "bond_order": 0.42, "charge": -0.76, "hydrogen_bonds_accepted": 0, "angle_from_the_leaving_atom": 179}, {"atoms": "Si4–O8", "group": "OH", "length_ang": 1.651, "bond_order": 0.73, "charge": -0.97, "hydrogen_bonds_accepted": 0, "angle_from_the_leaving_atom": 89}]}, {"point": "saddle 7", "what": "Between the two ends of its descents, H27 moves from N5 to O9.", "unstable_mode_per_cm": "1011i", "that_mode_mostly_changes": ["N5–H27", "O9–H27"], "free_energy_at_25_C_kJ_per_mol": {"ωB97M-V": 58.0, "PBE0-D3(BJ)": 52.0, "r²SCAN-D4": 43.2, "LC-ωPBE-D3(BJ)": 50.5, "ωB97M-V in C-PCM": 68.6}, "energy_without_thermal_terms_by_ωB97M-V_kJ_per_mol": 8.2, "centre": "Si4", "centre's_charge": 1.7, "centre's_neighbours": [{"atoms": "Si4–N2", "group": "NH(C)(Si), which leaves", "length_ang": 1.93, "bond_order": 0.46, "charge": -0.8, "hydrogen_bonds_accepted": 0}, {"atoms": "Si4–N5", "group": "NH₂", "length_ang": 1.897, "bond_order": 0.54, "charge": -0.89, "hydrogen_bonds_accepted": 1, "angle_from_the_leaving_atom": 88}, {"atoms": "Si4–N6", "group": "NH₂", "length_ang": 1.725, "bond_order": 0.83, "charge": -1.03, "hydrogen_bonds_accepted": 0, "angle_from_the_leaving_atom": 115}, {"atoms": "Si4–N7", "group": "NH₂", "length_ang": 1.718, "bond_order": 0.83, "charge": -1.03, "hydrogen_bonds_accepted": 0, "angle_from_the_leaving_atom": 113}, {"atoms": "Si4–O11", "group": "OH", "length_ang": 1.787, "bond_order": 0.52, "charge": -0.88, "hydrogen_bonds_accepted": 1, "angle_from_the_leaving_atom": 87}], "other_changing_bonds": [{"atoms": "N5–H27", "length_ang": 1.305, "bond_order": 0.43}, {"atoms": "O9–H27", "length_ang": 1.212, "bond_order": 0.44}]}, {"point": "intermediate 6", "what": "an adduct", "molecules": "Si₂CH₁₄N₄O + 3 H₂O", "free_energy_at_25_C_kJ_per_mol": {"ωB97M-V": 55.0, "PBE0-D3(BJ)": 52.5, "r²SCAN-D4": 48.3, "LC-ωPBE-D3(BJ)": 51.0, "ωB97M-V in C-PCM": 67.9}, "energy_without_thermal_terms_by_ωB97M-V_kJ_per_mol": -11.4, "centre": "Si4", "centre's_charge": 1.7, "centre's_neighbours": [{"atoms": "Si4–N2", "group": "NH(C)(Si), which leaves", "length_ang": 1.948, "bond_order": 0.45, "charge": -0.78, "hydrogen_bonds_accepted": 0}, {"atoms": "Si4–N5", "group": "NH₂", "length_ang": 1.755, "bond_order": 0.76, "charge": -0.99, "hydrogen_bonds_accepted": 1, "angle_from_the_leaving_atom": 112}, {"atoms": "Si4–N6", "group": "NH₂", "length_ang": 1.725, "bond_order": 0.84, "charge": -1.02, "hydrogen_bonds_accepted": 0, "angle_from_the_leaving_atom": 116}, {"atoms": "Si4–N7", "group": "NH₂", "length_ang": 1.842, "bond_order": 0.62, "charge": -1.0, "hydrogen_bonds_accepted": 1, "angle_from_the_leaving_atom": 87}, {"atoms": "Si4–O8", "group": "OH", "length_ang": 1.806, "bond_order": 0.51, "charge": -0.88, "hydrogen_bonds_accepted": 1, "angle_from_the_leaving_atom": 85}]}, {"point": "saddle 8", "what": "Between the two ends of its descents, Si4–N2 breaks.", "unstable_mode_per_cm": "180i", "that_mode_mostly_changes": ["N2–Si4"], "free_energy_at_25_C_kJ_per_mol": {"ωB97M-V": 67.8, "PBE0-D3(BJ)": 66.3, "r²SCAN-D4": 60.7, "LC-ωPBE-D3(BJ)": 67.1, "ωB97M-V in C-PCM": 81.4}, "energy_without_thermal_terms_by_ωB97M-V_kJ_per_mol": 8.7, "centre": "Si4", "centre's_charge": 1.71, "centre's_neighbours": [{"atoms": "Si4–N2", "group": "NH(C)(Si), which leaves", "length_ang": 2.381, "bond_order": 0.23, "charge": -0.81, "hydrogen_bonds_accepted": 0}, {"atoms": "Si4–N5", "group": "NH₂", "length_ang": 1.715, "bond_order": 0.83, "charge": -1.03, "hydrogen_bonds_accepted": 0, "angle_from_the_leaving_atom": 108}, {"atoms": "Si4–N6", "group": "NH₂", "length_ang": 1.779, "bond_order": 0.71, "charge": -0.98, "hydrogen_bonds_accepted": 1, "angle_from_the_leaving_atom": 84}, {"atoms": "Si4–N7", "group": "NH₂", "length_ang": 1.746, "bond_order": 0.77, "charge": -1.0, "hydrogen_bonds_accepted": 1, "angle_from_the_leaving_atom": 123}, {"atoms": "Si4–O11", "group": "OH", "length_ang": 1.734, "bond_order": 0.62, "charge": -0.87, "hydrogen_bonds_accepted": 1, "angle_from_the_leaving_atom": 78}]}, "the products' complex"], "barrier_at_25_C_kJ_per_mol": {"ωB97M-V": 88.3, "PBE0-D3(BJ)": 90.4, "r²SCAN-D4": 92.6, "LC-ωPBE-D3(BJ)": 95.1, "ωB97M-V in C-PCM": 90.4}}, "other_minima": [{"point": "intermediate 7", "what": "an adduct", "molecules": "Si₂CH₁₄N₄O + 3 H₂O", "free_energy_at_25_C_kJ_per_mol": {"ωB97M-V": -20.4, "PBE0-D3(BJ)": -24.1, "r²SCAN-D4": -32.0, "LC-ωPBE-D3(BJ)": -28.1, "ωB97M-V in C-PCM": -4.4}, "energy_without_thermal_terms_by_ωB97M-V_kJ_per_mol": -72.0, "centre": "Si4", "centre's_charge": 1.71, "centre's_neighbours": [{"atoms": "Si4–N2", "group": "N(C)(Si), which leaves", "length_ang": 1.758, "bond_order": 0.67, "charge": -1.03, "hydrogen_bonds_accepted": 0}, {"atoms": "Si4–N5", "group": "NH₂", "length_ang": 1.721, "bond_order": 0.83, "charge": -1.03, "hydrogen_bonds_accepted": 0, "angle_from_the_leaving_atom": 118}, {"atoms": "Si4–N6", "group": "NH₃", "length_ang": 2.042, "bond_order": 0.38, "charge": -0.76, "hydrogen_bonds_accepted": 0, "angle_from_the_leaving_atom": 92}, {"atoms": "Si4–N7", "group": "NH₃", "length_ang": 2.025, "bond_order": 0.39, "charge": -0.75, "hydrogen_bonds_accepted": 0, "angle_from_the_leaving_atom": 92}, {"atoms": "Si4–O10", "group": "O", "length_ang": 1.614, "bond_order": 0.87, "charge": -1.03, "hydrogen_bonds_accepted": 3, "angle_from_the_leaving_atom": 115}], "imaginary_modes_counted_as_real_per_cm": ["51i"]}], "net_reaction": {"about": "That bond's reaction with the neutral reagent, between separate molecules in the continuum with no explicit water, each at 1 mol/L but for water, which is pure. Against eight measured equilibria, ωB97M-V's net reactions are 28 kJ/mol (109%) too favourable for the four in which HF replaces a borate's OH, and 6 (47%) off on average for the rest.", "smiles": "CN([SiH3])[Si](N)(N)N + O >> CN[SiH3] + N[Si](N)(N)O", "free_energy_at_25_C_kJ_per_mol": {"ωB97M-V": -48.8, "PBE0-D3(BJ)": -46.4, "r²SCAN-D4": -52.4, "LC-ωPBE-D3(BJ)": -44.5, "CCSD(T)": -47.5, "ωB97M-V in C-PCM": -50.6}, "energy_without_thermal_terms_by_ωB97M-V_kJ_per_mol": -32.1}, "other_saddles_or_held_points": {"about": "These are the structures' own B3LYP-D4 energies, with no thermal terms, above the reactants' complex. None is on the paths above.", "list": [{"between": ["intermediate 7", "intermediate 2"], "is_a_saddle": true, "energy_kJ_per_mol": -0.7, "changing_bonds_ang": ["O–H 1.16", "O–H 1.26"]}, {"between": ["the products' complex", "a side reaction's product"], "is_a_saddle": true, "energy_kJ_per_mol": 8.2, "changing_bonds_ang": ["N–Si 2.53", "Si–O 3.02"]}, {"between": ["intermediate 5", "an adduct"], "is_a_saddle": true, "energy_kJ_per_mol": 13.6, "changing_bonds_ang": ["O–H 1.18", "O–H 1.25"]}, {"between": ["intermediate 7", "intermediate 1"], "is_a_saddle": true, "energy_kJ_per_mol": 24.8, "changing_bonds_ang": ["N–H 1.27", "O–H 1.24", "O–H 1.74"]}, {"between": ["the products' complex", "an adduct"], "is_a_saddle": true, "energy_kJ_per_mol": 29.2, "changing_bonds_ang": ["N–Si 2.91"]}, {"between": ["intermediate 4", "an adduct"], "is_a_saddle": true, "energy_kJ_per_mol": 32.3, "changing_bonds_ang": ["N–H 1.28", "O–H 1.24"]}, {"between": ["intermediate 1", "an adduct"], "is_a_saddle": true, "energy_kJ_per_mol": 44.5, "changing_bonds_ang": ["N–H 1.21", "O–H 1.32", "O–H 1.72"]}, {"between": ["intermediate 2", "a side reaction's product"], "is_a_saddle": true, "energy_kJ_per_mol": 55.0, "changing_bonds_ang": ["Si–N 2.88", "Si–O 2.50"]}, {"between": ["intermediate 5", "a side reaction's product"], "is_a_saddle": true, "energy_kJ_per_mol": 58.2, "changing_bonds_ang": ["Si–O 2.54", "N–H 1.34", "O–H 1.19"]}, {"between": ["intermediate 7", "a side reaction's product"], "is_a_saddle": true, "energy_kJ_per_mol": 59.0, "changing_bonds_ang": ["Si–N 2.93", "Si–O 2.51"]}, {"between": ["intermediate 6", "intermediate 1"], "is_a_saddle": true, "energy_kJ_per_mol": 63.0, "changing_bonds_ang": ["N–H 1.28", "O–H 1.23", "O–H 1.80"]}, {"between": ["an adduct", "an adduct"], "is_a_saddle": true, "energy_kJ_per_mol": 65.8, "changing_bonds_ang": ["N–H 1.23", "O–H 1.30"]}, {"between": ["intermediate 1", "a side reaction's product"], "is_a_saddle": true, "energy_kJ_per_mol": 65.9, "changing_bonds_ang": ["Si–O 2.65", "N–H 1.28", "O–H 1.24", "O–H 1.79"]}, {"between": ["intermediate 3", "intermediate 1"], "is_a_saddle": true, "energy_kJ_per_mol": 79.2, "changing_bonds_ang": ["Si–O 2.63"]}, {"between": ["the products' complex", "intermediate 5"], "is_a_saddle": true, "energy_kJ_per_mol": 87.0, "changing_bonds_ang": ["N–Si 2.01", "N–H 1.21", "N–H 1.09", "O–H 1.31"]}, {"between": ["the reactants' complex", "intermediate 6"], "is_a_saddle": true, "energy_kJ_per_mol": 90.3, "changing_bonds_ang": ["Si–O 2.56"]}]}, "starts_in_the_search": 27247, "series": ["Si(NH₂)₃ bound to N, in which what changes is the group that leaves", "Si(NH₂)₃–N(CH₃)SiH₃ with each etchant"], "structures_ang": {"the separate cluster": ["C -0.210 1.441 1.436", "N 0.425 0.470 0.526", "Si 2.109 0.106 0.694", "Si -0.575 -0.414 -0.587", "N -1.795 0.689 -1.086", "N -1.453 -1.783 -0.027", "N 0.568 -1.081 -1.690", "H -1.119 1.023 1.902", "H -0.501 2.368 0.912", "H 0.473 1.723 2.251", "H 2.621 0.899 1.843", "H 2.921 0.471 -0.499", "H 2.379 -1.330 0.976", "H -2.539 0.374 -1.705", "H -1.559 1.660 -1.277", "H -0.954 -2.622 0.259", "H -2.280 -1.647 0.549", "H 1.196 -0.473 -2.211", "H 0.293 -1.875 -2.266"], "the reactants' complex": ["C -2.374 -0.003 -1.462", "N -1.760 -1.107 -0.688", "Si -2.561 -2.631 -0.845", "Si -0.310 -0.738 0.178", "N 0.342 -2.092 1.029", "N -0.481 0.499 1.382", "N 0.796 -0.094 -0.989", "O 0.404 2.624 -1.528", "O 2.481 3.385 0.108", "O 2.970 -1.186 1.875", "O 2.082 1.470 2.123", "H -2.116 0.976 -1.029", "H -2.043 -0.003 -2.515", "H -3.475 -0.076 -1.452", "H -1.862 -3.664 -0.048", "H -3.974 -2.525 -0.388", "H -2.609 -3.070 -2.268", "H -0.462 2.889 -1.181", "H 0.552 -2.926 0.480", "H 1.736 3.162 -0.506", "H -0.933 0.211 2.252", "H 1.757 0.047 -0.674", "H 0.813 -0.560 -1.897", "H 0.456 1.641 -1.363", "H -0.924 1.365 1.072", "H 2.793 -0.222 1.962", "H 3.283 3.281 -0.425", "H -0.138 -2.383 1.882", "H 2.093 -1.550 1.605", "H 2.292 2.129 1.423", "H 1.171 1.149 1.888"], "saddle 1": ["C 2.100 2.063 -0.396", "N 1.087 1.738 0.632", "Si 1.357 2.249 2.267", "Si -0.194 0.644 0.208", "N -0.467 0.922 -1.463", "N -1.286 0.785 1.506", "N 0.648 -1.004 0.362", "O 1.035 -1.298 -2.617", "O -1.374 -2.832 1.462", "O -1.372 -2.630 -2.466", "O -1.945 -1.207 -0.411", "H 1.701 2.749 -1.162", "H 2.974 2.552 0.059", "H 2.464 1.158 -0.911", "H 0.233 3.059 2.808", "H 1.557 1.110 3.205", "H 2.584 3.085 2.280", "H -1.322 0.537 -1.856", "H -0.291 1.862 -1.814", "H -1.506 1.709 1.872", "H -2.096 0.173 1.537", "H 0.899 -1.374 -0.572", "H 1.523 -0.918 0.891", "H 0.233 -1.875 -2.653", "H 0.654 -0.416 -2.405", "H -1.750 -2.195 0.746", "H 0.065 -1.720 0.835", "H -1.647 -2.075 -1.640", "H -1.356 -3.550 -2.164", "H -2.833 -0.824 -0.453", "H -1.676 -2.476 2.311"], "intermediate 1": ["C -0.038 -2.736 -1.379", "N 0.699 -1.859 -0.456", "Si 2.194 -2.438 0.184", "Si 0.141 -0.254 -0.028", "N -0.405 0.791 -1.334", "N -0.171 0.150 1.652", "N -1.848 -0.938 -0.012", "O 1.697 3.101 1.001", "O -0.993 2.832 1.932", "O 1.734 0.475 0.104", "O -2.069 2.924 -0.640", "H -0.529 -2.153 -2.175", "H -0.814 -3.339 -0.873", "H 0.641 -3.440 -1.884", "H 3.402 -2.023 -0.587", "H 2.400 -2.018 1.593", "H 2.164 -3.927 0.148", "H 0.342 1.261 -1.844", "H -1.050 0.393 -2.017", "H 0.667 0.254 2.222", "H -0.848 -0.402 2.175", "H -2.228 -1.202 -0.924", "H -1.963 -1.756 0.593", "H 0.786 3.153 1.363", "H 1.754 2.173 0.672", "H -0.763 1.865 1.865", "H -1.446 3.006 1.076", "H -2.466 -0.210 0.355", "H 2.239 0.473 -0.720", "H -1.774 3.674 -1.176", "H -1.454 2.172 -0.886"], "saddle 2": ["C 2.541 0.310 -1.295", "N 1.599 -0.712 -0.801", "Si 2.319 -2.181 -0.266", "Si -0.016 -0.180 -0.360", "N -0.820 -1.689 -1.507", "N 0.482 1.266 0.737", "N -0.892 0.901 -1.416", "O -1.279 0.125 3.343", "O -0.728 -1.027 0.888", "O -3.445 1.297 -0.208", "O -1.474 2.317 1.925", "H 2.012 1.082 -1.876", "H 3.090 0.822 -0.482", "H 3.288 -0.143 -1.967", "H 3.277 -2.676 -1.293", "H 3.096 -2.037 1.001", "H 1.272 -3.206 -0.039", "H 0.991 1.995 0.232", "H -0.508 -1.652 -2.481", "H 1.115 0.962 1.481", "H -0.501 1.824 1.304", "H -2.571 1.108 -0.641", "H -0.631 1.886 -1.418", "H -1.403 1.024 2.890", "H -0.543 0.249 3.960", "H -0.805 -0.609 1.778", "H -0.560 -2.612 -1.151", "H -1.127 0.618 -2.366", "H -3.700 0.455 0.200", "H -1.844 -1.664 -1.515", "H -2.235 2.147 1.343"], "intermediate 2": ["C -0.620 1.605 2.015", "N -0.313 0.215 1.632", "Si -1.479 -0.969 2.084", "Si 0.927 -0.064 0.422", "N 2.333 0.921 0.403", "N 0.092 1.183 -0.872", "N 1.922 -1.325 1.627", "O -0.789 -1.233 -2.675", "O 0.964 0.400 -3.672", "O 0.649 -1.370 -0.545", "O -2.673 0.158 -1.558", "H -0.972 1.655 3.059", "H 0.280 2.234 1.945", "H -1.401 2.065 1.381", "H -2.719 -0.949 1.249", "H -0.894 -2.327 1.977", "H -1.914 -0.725 3.485", "H 3.159 0.749 0.967", "H 2.399 1.802 -0.096", "H 0.519 1.113 -1.809", "H 0.150 2.164 -0.589", "H 2.763 -1.705 1.181", "H 2.217 -0.886 2.503", "H 0.073 -1.315 -1.390", "H -0.949 -2.100 -3.074", "H 0.543 0.925 -4.368", "H 0.262 -0.278 -3.386", "H 1.347 -2.132 1.881", "H -0.909 0.969 -0.999", "H -2.954 -0.312 -0.759", "H -2.015 -0.466 -2.018"], "saddle 3": ["C 2.271 -0.433 -1.940", "N 1.503 -0.941 -0.797", "Si 2.098 -2.308 0.062", "Si 0.112 -0.015 -0.209", "N -1.244 -1.322 -0.816", "N 1.208 1.444 0.554", "N -0.360 1.046 -1.520", "O -3.604 -0.768 1.030", "O 0.067 -0.738 1.336", "O -0.612 2.560 2.682", "O -1.797 1.072 0.950", "H 2.654 0.589 -1.768", "H 3.146 -1.071 -2.143", "H 1.666 -0.400 -2.861", "H 1.033 -3.303 0.363", "H 3.108 -2.985 -0.799", "H 2.782 -2.011 1.355", "H 1.629 2.067 -0.140", "H -1.360 -1.343 -1.833", "H 1.979 1.034 1.087", "H 0.673 2.028 1.215", "H -1.156 1.993 2.021", "H -1.256 0.897 -1.978", "H -4.439 -0.384 0.726", "H -2.938 0.009 1.040", "H -0.710 -0.459 1.839", "H -0.967 -2.266 -0.535", "H -0.210 2.047 -1.426", "H -1.004 3.444 2.644", "H -2.171 -1.157 -0.398", "H -2.101 1.674 0.257"], "intermediate 3": ["C -0.419 1.888 -1.482", "N 0.596 0.875 -1.210", "Si 1.893 0.649 -2.311", "Si 0.502 -0.268 0.203", "N -0.794 0.650 1.105", "N 1.938 0.762 1.198", "N -0.857 -1.357 -0.774", "O 1.759 -1.213 -0.629", "O -3.315 -0.262 0.903", "O 0.471 -1.453 1.540", "O -1.989 -2.306 2.402", "H -1.443 1.468 -1.475", "H -0.410 2.720 -0.751", "H -0.276 2.345 -2.474", "H 1.849 -0.527 -3.230", "H 1.820 1.822 -3.250", "H 3.273 0.730 -1.752", "H -0.695 0.528 2.113", "H -0.403 -1.918 -1.498", "H 1.945 0.538 2.196", "H 1.772 1.768 1.114", "H -1.375 -2.002 -0.172", "H -1.549 -0.768 -1.243", "H 2.527 -1.464 -0.100", "H -1.082 -2.014 2.129", "H -3.866 0.330 1.436", "H -0.794 1.656 0.943", "H 0.985 -2.246 1.338", "H 2.885 0.595 0.848", "H -2.372 0.144 0.940", "H -2.578 -1.670 1.945"], "saddle 4": ["C -2.258 -0.016 -0.146", "N -0.989 0.294 0.560", "Si -1.185 1.599 1.746", "Si 0.556 0.545 -0.553", "N 2.334 0.776 -1.563", "N 1.639 -0.613 0.650", "N 0.216 -0.934 -1.563", "O -0.609 -1.720 2.035", "O -0.177 1.721 -1.613", "O -0.401 -3.267 -0.192", "O 1.095 1.842 0.506", "H -2.529 0.772 -0.865", "H -2.166 -0.965 -0.689", "H -3.085 -0.125 0.572", "H -0.190 1.531 2.837", "H -2.506 1.325 2.387", "H -1.299 2.959 1.170", "H 2.098 -1.380 0.152", "H 2.905 -0.068 -1.671", "H 2.369 -0.082 1.131", "H 1.057 -1.055 1.377", "H -0.556 -2.872 0.702", "H -0.571 -0.825 -2.204", "H 0.998 -1.231 -2.148", "H -1.257 -1.710 2.753", "H -0.534 1.352 -2.431", "H 2.144 1.122 -2.507", "H -0.180 -2.446 -0.727", "H -0.823 -0.712 1.309", "H 2.927 1.475 -1.108", "H 0.977 2.708 0.094"], "intermediate 4": ["C -2.293 0.109 -0.224", "N -1.014 0.266 0.522", "Si -1.168 1.487 1.834", "Si 0.609 0.540 -0.603", "N 2.350 0.814 -1.593", "N 1.612 -0.544 0.695", "N 0.298 -0.988 -1.530", "O -0.307 -1.933 2.101", "O -0.197 1.625 -1.686", "O -0.926 -3.141 -0.178", "O 1.046 1.887 0.431", "H -2.624 1.076 -0.625", "H -2.153 -0.588 -1.058", "H -3.075 -0.290 0.438", "H -0.083 1.365 2.823", "H -2.438 1.123 2.525", "H -1.350 2.846 1.289", "H 2.196 -1.260 0.255", "H 3.070 0.103 -1.430", "H 2.235 0.037 1.261", "H 0.977 -1.062 1.358", "H -0.794 -2.800 0.753", "H -0.212 -0.863 -2.405", "H 1.144 -1.503 -1.777", "H -0.777 -1.790 2.935", "H -0.528 1.236 -2.504", "H 2.180 0.823 -2.602", "H -0.540 -2.392 -0.712", "H -0.853 -0.635 1.047", "H 2.772 1.715 -1.355", "H 0.843 2.736 0.016"], "saddle 5": ["C -1.297 -0.934 -2.551", "N -1.570 0.099 -1.541", "Si -1.287 1.758 -2.025", "Si -0.567 -0.262 0.810", "N 0.999 -1.059 -0.118", "N 0.336 -0.502 2.483", "N -1.329 -1.843 0.706", "O 0.067 1.276 0.499", "O -2.022 0.411 1.441", "O 2.667 1.136 0.031", "O 3.123 0.357 2.422", "H -1.358 -1.935 -2.099", "H -1.998 -0.901 -3.405", "H -0.279 -0.805 -2.954", "H 0.159 1.979 -2.245", "H -1.868 2.688 -1.035", "H -1.958 2.024 -3.334", "H 0.765 -1.320 -1.079", "H 1.792 -0.379 -0.178", "H 1.332 -0.195 2.492", "H -2.506 -0.033 -1.154", "H -2.345 -1.860 0.735", "H -1.003 -2.535 0.038", "H 3.274 1.623 -0.543", "H 1.031 1.336 0.247", "H 1.340 -1.913 0.331", "H -1.956 1.368 1.559", "H 3.035 0.735 1.470", "H 0.311 -1.479 2.788", "H -0.139 0.038 3.213", "H 3.249 1.127 2.996"], "the products' complex": ["C -1.835 -1.197 -2.326", "N -0.455 -0.717 -2.168", "Si 0.800 -1.274 -3.225", "Si 0.200 -0.182 1.547", "N 1.862 0.429 0.528", "N 1.223 -0.468 2.908", "N -1.338 -0.912 2.614", "O -0.566 1.195 1.228", "O 0.014 -1.462 0.484", "O 0.623 3.369 2.089", "O -0.557 2.147 -1.195", "H -2.439 -0.903 -1.454", "H -2.329 -0.804 -3.234", "H -1.848 -2.297 -2.384", "H 2.057 -0.603 -2.814", "H 0.558 -0.991 -4.670", "H 0.925 -2.746 -3.076", "H 2.594 -0.285 0.456", "H 1.620 0.697 -0.429", "H 0.868 -0.712 3.828", "H -1.442 2.504 -1.357", "H -2.178 -0.903 2.031", "H -1.550 -0.348 3.442", "H 0.854 3.857 1.286", "H -0.440 0.295 -1.982", "H 2.287 1.257 0.955", "H -0.075 -1.216 -0.477", "H 0.170 2.527 1.756", "H 2.189 -0.158 2.958", "H -1.209 -1.878 2.930", "H -0.587 1.778 -0.249"], "saddle 6": ["C 1.286 1.233 1.837", "N 0.100 0.810 1.041", "Si -1.323 1.842 1.331", "Si 0.429 0.439 -0.818", "N 1.093 1.988 -1.139", "N 1.344 -1.014 -0.479", "N 0.742 0.016 -2.797", "O -1.203 0.229 -1.131", "O -2.314 -1.887 0.234", "O -0.688 -1.328 2.146", "O -0.279 -3.269 -1.131", "H 1.534 2.295 1.684", "H 2.165 0.638 1.551", "H 1.103 1.078 2.911", "H -2.563 1.043 1.262", "H -1.187 2.388 2.705", "H -1.389 2.977 0.384", "H 1.223 2.704 -0.432", "H 1.481 2.273 -2.031", "H 1.622 -1.193 0.484", "H 2.134 -1.230 -1.085", "H -1.723 -1.724 1.057", "H 0.408 -0.926 -3.018", "H 1.719 0.064 -3.103", "H -3.231 -1.881 0.542", "H 0.213 0.655 -3.396", "H 0.315 -2.505 -0.910", "H -1.670 -0.502 -0.660", "H 0.030 -1.978 2.153", "H -0.242 -0.247 1.544", "H -1.130 -2.989 -0.737"], "intermediate 5": ["C 2.100 1.075 -1.203", "N 0.889 0.219 -1.052", "Si 0.196 -0.349 -2.621", "Si -0.555 0.877 0.197", "N -0.665 2.370 -0.636", "N 0.462 0.585 1.587", "N -1.983 1.507 1.447", "O -1.525 -0.363 -0.298", "O 1.574 -2.399 -0.016", "O -0.948 -2.721 0.444", "O -0.600 -1.766 2.903", "H 1.901 1.911 -1.888", "H 2.939 0.490 -1.606", "H 2.391 1.489 -0.228", "H 1.319 -0.331 -3.591", "H -0.849 0.583 -3.084", "H -0.301 -1.728 -2.478", "H -0.098 2.637 -1.433", "H -1.756 2.357 1.974", "H 0.388 1.240 2.365", "H -0.205 -0.938 2.539", "H -2.201 0.781 2.135", "H -2.854 1.696 0.943", "H -1.313 -1.343 -0.020", "H 0.590 -2.609 0.166", "H 1.994 -2.383 0.856", "H -1.293 3.120 -0.364", "H -1.433 -3.452 0.037", "H 1.447 0.370 1.448", "H 1.202 -0.661 -0.587", "H -0.813 -2.264 2.065"], "saddle 7": ["C 0.517 2.012 1.037", "N 0.374 0.547 0.761", "Si 1.860 -0.352 1.292", "Si -0.102 0.164 -1.070", "N -1.922 0.391 -0.586", "N -0.152 1.538 -2.111", "N -0.375 -1.507 -1.361", "O 3.071 -2.268 -2.028", "O -2.943 -1.387 0.873", "O -1.445 -0.451 2.810", "O 1.642 -0.082 -1.374", "H 0.778 2.175 2.094", "H -0.429 2.524 0.824", "H 1.303 2.435 0.400", "H 3.071 0.383 0.889", "H 1.811 -1.754 0.849", "H 1.776 -0.316 2.775", "H -2.108 1.291 -0.135", "H -2.496 0.405 -1.433", "H 0.630 1.843 -2.682", "H -0.980 2.106 -2.257", "H -1.271 -1.961 -1.225", "H 0.341 -2.136 -1.708", "H 3.098 -2.801 -1.221", "H 2.539 -1.467 -1.780", "H -3.886 -1.182 0.953", "H -2.464 -0.530 0.163", "H -0.381 0.214 1.397", "H -1.912 0.278 3.244", "H 2.157 0.720 -1.538", "H -2.104 -0.831 2.148"], "intermediate 6": ["C -0.178 1.494 -2.087", "N 0.336 0.742 -0.897", "Si 1.658 -0.407 -1.378", "Si -1.093 -0.097 0.125", "N -0.505 -0.790 1.626", "N -2.642 -0.151 -0.632", "N -1.363 1.535 0.935", "O -0.587 -1.617 -0.708", "O 2.047 0.031 2.471", "O 0.515 -3.879 0.245", "O 1.107 2.556 1.518", "H -0.688 0.800 -2.767", "H 0.653 1.980 -2.618", "H -0.888 2.263 -1.761", "H 1.284 -1.132 -2.604", "H 2.782 0.508 -1.715", "H 2.076 -1.251 -0.249", "H -0.869 -0.388 2.488", "H 0.156 2.231 1.400", "H -2.987 -0.928 -1.189", "H 1.571 1.774 1.882", "H -1.802 2.234 0.333", "H -1.972 1.465 1.753", "H 0.112 -3.042 -0.107", "H 1.191 -0.329 2.106", "H 2.743 -0.405 1.957", "H -0.496 -1.805 1.703", "H 1.418 -3.627 0.489", "H -3.350 0.558 -0.475", "H -0.986 -1.767 -1.575", "H 0.756 1.446 -0.270"], "saddle 8": ["C -2.117 -0.595 -1.041", "N -1.235 -0.967 0.089", "Si -0.999 -2.708 0.304", "Si 0.899 0.088 0.141", "N 2.077 -1.137 0.370", "N 0.813 -0.062 -1.630", "N 1.095 1.822 0.083", "O 3.297 0.536 -2.714", "O -1.773 1.603 2.627", "O -1.546 2.959 0.144", "O 0.417 0.195 1.804", "H -3.157 -0.911 -0.861", "H -2.100 0.494 -1.188", "H -1.768 -1.073 -1.966", "H -0.192 -3.204 -0.832", "H -0.318 -2.920 1.599", "H -2.308 -3.411 0.305", "H 2.601 -1.548 -0.397", "H 2.413 -1.438 1.279", "H 0.186 0.594 -2.094", "H 0.593 -0.991 -1.987", "H 1.560 2.225 -0.727", "H 1.382 2.307 0.931", "H 3.908 0.575 -1.963", "H 2.407 0.318 -2.303", "H -1.532 2.156 3.384", "H -1.619 -0.559 0.944", "H -1.789 2.587 1.017", "H -0.635 2.593 0.014", "H -0.945 1.115 2.387", "H 0.385 -0.645 2.282"], "intermediate 7": ["C -1.190 0.588 -2.566", "N -0.892 -0.229 -1.379", "Si -2.169 -1.208 -0.771", "Si 0.546 0.127 -0.431", "N 1.931 0.736 -1.253", "N -0.034 2.067 -0.170", "N 1.285 -1.733 -0.738", "O 0.703 -2.380 2.467", "O 2.040 1.293 2.679", "O 0.414 -0.139 1.155", "O -1.570 0.851 2.582", "H -0.260 0.943 -3.035", "H -1.736 0.000 -3.322", "H -1.807 1.478 -2.335", "H -2.885 -1.847 -1.909", "H -1.624 -2.261 0.120", "H -3.200 -0.457 0.008", "H 2.092 1.719 -1.446", "H 2.193 -1.871 -0.284", "H -0.096 2.640 -1.016", "H -0.958 2.085 0.270", "H 1.404 -1.961 -1.729", "H 0.662 -2.442 -0.344", "H 0.612 -1.522 1.941", "H -2.372 0.372 2.329", "H 1.495 1.583 3.424", "H 2.643 0.151 -1.679", "H 1.417 0.754 2.103", "H 0.599 2.551 0.473", "H 1.595 -2.347 2.841", "H -0.838 0.457 2.014"]}, "run_times": ["search by a learned potential (OrbMol-v2) plus a model of solvation, 3 runs (31 atoms): 915 to 1,022 s each on 32 vCPUs (AMD EPYC).", "convergence of saddles, with the descents to their ends, by B3LYP-D4 in C-PCM water, in PySCF, 37 runs (31 atoms): 259 to 1,879 s each on 8 vCPUs (AMD EPYC, Intel Xeon).", "relaxation of the lowest candidates by B3LYP-D4 in C-PCM water, in PySCF, 13 runs (31 atoms): 139 to 878 s each on 8 vCPUs (AMD EPYC, Intel Xeon).", "vibrations by B3LYP-D4 in C-PCM water, in PySCF, 17 runs (31 atoms): 524 to 817 s each on 32 vCPUs (AMD EPYC, Intel Xeon).", "def2-TZVPD single points in PySCF, in four functionals in SMD water, and in ωB97M-V also in C-PCM and a vacuum, 29 runs (3 to 31 atoms): 18 to 1,385 s each on 4 vCPUs (AMD EPYC, Intel Xeon).", "search by a learned potential (OrbMol-v2) plus a model of solvation, 3 runs (12 to 19 atoms): 99 to 287 s each on 16 vCPUs (AMD EPYC).", "relaxation of the lowest candidates by B3LYP-D4 in C-PCM water, in PySCF, 5 runs (3 to 19 atoms): 17 to 374 s each on 4 vCPUs (AMD EPYC).", "vibrations by B3LYP-D4 in C-PCM water, in PySCF (19 atoms): 221 s on 16 vCPUs (AMD EPYC).", "vibrations by B3LYP-D4 in C-PCM water, in PySCF, 4 runs (3 to 12 atoms): 7 to 235 s each on 4 vCPUs (AMD EPYC, Intel Xeon).", "search by a learned potential (OrbMol-v2) plus a model of solvation, 2 runs (3 to 10 atoms): 10 to 29 s each on 4 vCPUs (AMD EPYC)."]}